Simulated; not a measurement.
{"formula": "HfIrSb", "space_group": "F-43m", "property": "band gap under pressure", "method": {"name": "r²SCAN, from cells of slightly less and more volume with the shape and atoms relaxed, at 0 K", "program": "dft", "known_error": "In our tests of r²SCAN on nine mostly stiff crystals without moments, the gap's dE/d ln V was on average 1.0 eV from the measured one and its dE/dP 7 meV per GPa, though a soft crystal's error per GPa can be many times that."}, "notes": ["The slopes leave out spin–orbit coupling, which can change them.", "The remaining notes are on the crystal's structure and ground state.", "The gap in r²SCAN is typically 20 to 30% too narrow, by our tests.", "With spin–orbit coupling a gap in r²SCAN is usually too narrow, so it needn't be nearer the real one than the gap without."], "values": {"gap_slope_with_pressure_meV_per_GPa": 55.5, "gap_slope_with_log_volume_eV": -9.38, "least_direct_gap_slope_with_log_volume_eV": -9.38, "hydrostatic_bulk_modulus_GPa": 169}, "structure": {"cell": {"a": 6.299}, "sites": [["Hf", "4a", 0, 0, 0], ["Ir", "4c", 0.25, 0.25, 0.25], ["Sb", "4b", 0.5, 0.5, 0.5]], "relaxed_in": "r²SCAN", "starting_structure": "a calculated one from the Open Quantum Materials Database"}, "ground_state": {"method": "r²SCAN", "program": "dft", "energy_above_hull_meV_per_atom": 0, "band_gap_eV": 1.32, "band_gap_with_spin_orbit_eV": 1.17, "magnetic_order": "none"}, "notes_on_the_results": {"notes": ["With 2% less and more volume (steps of 0.02 in ln V), and the shape and atoms relaxed, the pressure changes by +3.54 and −3.23 GPa, which is a bulk modulus of 169 GPa.", "The r²SCAN gap changes by +190 meV when squeezed and by −185 meV when stretched, so dE/d ln V is −9.38 eV and dE/dP is 55.5 meV per GPa.", "The gap stays direct, so the least direct gap has nearly the same slope."]}, "run_times": {"this_property": ["r²SCAN relaxation in a fixed cell, 3 runs (3 atoms, 9×9×9 k-mesh, 1 step): 8 s each on 4 vCPUs (AMD EPYC), summing to 24 s.", "r²SCAN single point with band energies, 3 runs (3 atoms, 5×5×5 k-mesh, bands at 32 k-points): 6 to 7 s each on 4 vCPUs (AMD EPYC), summing to 20 s.", "Together these used 2.9 vCPU-minutes."]}}